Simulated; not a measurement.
{"formula": "Ge4Se3S", "space_group": "P-1", "property": "a dopant's or impurity's charge states, levels and formation energy", "of": {"defect": "V on Ge's site", "site": ["Ge", "2i", 0.2418, 0.616, 0.6208]}, "series": ["Guests on Ge's site in Ge4Se3S (P-1)", "V on Ge's site in different crystals"], "results": {"r²SCAN+rVV10": {"method": {"name": "r²SCAN+rVV10 supercell at one k-point, searched from several starting structures in PBEsol, corrected for its size, and set against HSE06's band edges", "program": "VASP 6.6.1 for the supercells and the alignment of the band edges, and our DFT code for the host's permittivities, gap in HSE06 and competing phases, with our own scripts for the search, the relaxations and the size correction", "known_error": "As it's run here, against 45 measured levels of 3d metals on a site (19 in Si or Ge), this method was 0.21 eV off on average, or 17% of the gap (101% at worst), and mostly too high, where guessing mid-gap is 24% off. Any that it didn't find in the gap (8) count as at its edge. That missed our pass mark, since it often mistook the change from one guest to another. As it's run here, 30 levels of 3d metals were 0.19 eV from measured ones on average, or 22% of their mean depth, and mostly too high. Any that it didn't find in the gap (1) count as at its edge. The tests of the method as it's run here weren't blind: the calculation, and our rules for which values count, were refined after results on those cases had been seen, though nothing was fitted to them. With earlier builds and no larger supercell, a blind test passed our mark on 28 levels of Ti to Cu, nearly all in tetrahedral semiconductors, whose depths were 0.18 eV from measured ones on average (21% of the mean depth), though both in gaps of over 3.5 eV were 0.8 eV too high. Formation energies were checked only for 8 interstitial 3d metals in Si, and were 0.43 eV (16%) from measured ones on average, and mostly too low.", "formation_energies": "They are VASP's, all lowered by 0.04 eV, which is our DFT code's difference from it on single points at a charge of 0, each with its own elements. That is because VASP's PAW files here are lighter."}, "values": {"host_band_gap_in_HSE06_eV": 1.46, "stable_charges": [1, 0], "transition_levels": [{"charges": "+1/0", "above_valence_band_eV": 0.07, "below_conduction_band_eV": 1.39}], "formation_energy_with_fermi_level_at_valence_band_top_eV": {"+1": 1.39, "0": 1.46, "-1": 3.0}, "formation_energy_with_fermi_level_in_mid_gap_eV": 1.46, "growth_for_these_energies": {"favours_the_defect": "most", "chemical_potentials_from_elements_at_0_K_eV": {"V": -2.31, "Ge": 0.0}, "in_equilibrium_with": ["the phases into which the crystal would decompose, in its place", "elemental Ge", "solid GeS₂ from the Materials Project", "solid V₃S₄ from the Materials Project"]}, "unpaired_electrons": {"+1": 2, "0": 3}}, "bader_charges": {"method": "Bader's partition of r²SCAN+rVV10's density in our DFT code, on VASP's structures and spins, in units of e. They are usually much smaller than formal charges.", "by_the_cell's_charge": {"+1": {"guest": 1.31, "atom_that_it_replaces": 0.74, "nearest_neighbours": [{"element": "Se", "count": 3, "mean_charge": -0.74, "in_the_perfect_crystal": -0.68}, {"element": "S", "count": 1, "mean_charge": -0.92, "in_the_perfect_crystal": -0.86}]}, "0": {"guest": 1.21, "atom_that_it_replaces": 0.74, "nearest_neighbours": [{"element": "Ge", "count": 2, "mean_charge": 0.63, "in_the_perfect_crystal": 0.74}, {"element": "Se", "count": 3, "mean_charge": -0.77, "in_the_perfect_crystal": -0.68}, {"element": "S", "count": 1, "mean_charge": -0.94, "in_the_perfect_crystal": -0.86}]}}}, "second_code": {"method": "Our DFT code repeated the stable states in r²SCAN+rVV10 as single points on VASP's structures and spins, with its own PAW files and its own energies of the elements. It then searched each for a lower electronic state, with the spin free and the atoms held. The structures, the band edges, any change in a larger supercell and any hydrogen-like estimate are taken from the first calculation, so those aren't checked.", "levels_above_valence_band": {"(+1/0)": {"VASP_eV": 0.07, "dft_eV": 0.07, "difference_as_percent_of_the_gap": 0.0}}, "formation_energy_from_the_elements_in_mid_gap": {"VASP_eV": -0.81, "dft_eV": -0.85, "difference_as_percent": -4.4}, "search_by_charge": {"+1": "It found no state more than 0.05 eV lower.", "0": "It found no state more than 0.05 eV lower."}}}, "HSE06": {"method": {"name": "HSE06 supercell at one k-point, with the atoms relaxed from where r²SCAN+rVV10 left them after a search in PBEsol, and corrected for its size", "program": "Our DFT code, after the semilocal runs in VASP 6.6.1, with our own scripts for the search, the relaxations and the size correction", "known_error": "As it's run here, against 45 measured levels of 3d metals on a site (19 in Si or Ge), this method was 0.18 eV off on average, or 16% of the gap (101% at worst), where guessing mid-gap is 24% off. Any that it didn't find in the gap (7) count as at its edge. That missed our pass mark, since it often mistook the change from one guest to another. As it's run here, 30 levels of 3d metals were 0.18 eV from measured ones on average, or 21% of their mean depth. Any that it didn't find in the gap (5) count as at its edge. The tests of the method as it's run here weren't blind: the calculation, and our rules for which values count, were refined after results on those cases had been seen, though nothing was fitted to them."}, "values": {"host_band_gap_eV": 1.46, "stable_charges": [0], "transition_levels": []}}, "DD-RSH-CAM": {"method": {"name": "DD-RSH-CAM supercell at one k-point, with the atoms relaxed from where r²SCAN+rVV10 left them after a search in PBEsol, and corrected for its size", "program": "Our DFT code, after the semilocal runs in VASP 6.6.1, with our own scripts for the search, the relaxations and the size correction", "known_error": "As it's run here, against 42 measured levels of 3d metals on a site (19 in Si or Ge), this method was 0.23 eV off on average, or 19% of the gap (89% at worst), where guessing mid-gap is 24% off. Any that it didn't find in the gap (7) count as at its edge. That missed our pass mark, since it often mistook the change from one guest to another. It gave no value for 3 more. As it's run here, 27 levels of 3d metals were 0.44 eV from measured ones on average, or 51% of their mean depth. We count that as a miss. Any that it didn't find in the gap (7) count as at its edge. It gave no value for 3 more, which may be the harder ones. The tests of the method as it's run here weren't blind: the calculation, and our rules for which values count, were refined after results on those cases had been seen, though nothing was fitted to them."}, "values": {"host_band_gap_eV": 1.41, "stable_charges": [0], "transition_levels": []}}}, "agreement": "The functionals r²SCAN+rVV10, HSE06 and DD-RSH-CAM disagree on whether this defect can turn positive (a donor level): in r²SCAN+rVV10 it is stable at a charge of +1 and 0; in HSE06 and DD-RSH-CAM at 0. A level counts here however deep it is, and needn't dope the crystal. No level has a value in two of them. These results aren't independent: the hybrids start from r²SCAN+rVV10's structures and spins, or from each other's, and try no other charge, and r²SCAN+rVV10 takes HSE06's band edges.", "formation_energy_from_the_elements_in_mid_gap": {"about": "The guest comes from its element at 0 K, and any atom that it replaces returns to its own, so no compound limits their chemical potentials. The Fermi level is in the middle of HSE06's gap, and each method has its own lowest charge there. The elements have r²SCAN's structures and magnetic orders in each method, but for weak moments and moves worth under 0.05 eV, and any change that r²SCAN found in a larger supercell is added in each. Unless it's noted otherwise, the r²SCAN and rev-vdW-DF2 values are VASP's, shifted by our DFT code's difference from it on single points in r²SCAN. The HSE06 value comes from the same code and supercells as its levels, with no dispersion forces. The rev-vdW-DF2 value comes from single points in VASP on r²SCAN's structures and spins, at each charge within 0.5 eV of the lowest in r²SCAN. HSE06's and rev-vdW-DF2's formation energies haven't been checked against measurements. HSE06's value rests on elemental V, and a hybrid is poorly suited to a metal with partly filled d bands.", "r²SCAN+rVV10": {"program": "VASP, shifted towards our DFT code", "charge": 0, "energy_eV": -0.85}, "HSE06": {"program": "our DFT code", "charge": 0, "energy_eV": -1.66, "by_charge_with_fermi_level_at_valence_band_top_eV": {"0": -1.66}}, "rev-vdW-DF2": {"program": "VASP, shifted towards our DFT code", "charge": 0, "energy_eV": 0.26}, "agreement": {"on_the_sign": "they disagree", "spread_eV": 1.92, "spread_as_percent_of_the_mean_size": 208}}, "explaining_quantities": {"about": "These are for the first supercell, and the charges that came out stable, except those whose energy is only an estimate. Each functional relaxes from the last one's structure, and stops once it's predicted to gain under 8 meV more (16 in r²SCAN, after its first step), so distances may be a few hundredths of an Å off its own minimum, or still the last one's. One k-point can split bonds that should be equal, by as much as 6% for a soft centre in a narrow gap, and so a splitting of that size doesn't show a real distortion. A guest's move off its site may be false too. Orbitals are Kohn–Sham ones at the supercell's one k-point, which misses the band edges, and count from that functional's own valence-band top with no correction for the cell's charge, so they aren't transition levels. The nearest atoms needn't all be bonded.", "host_band_edges_on_r²SCAN+rVV10's_structure_with_the_mean_potentials_aligned": {"r²SCAN+rVV10": {"valence_band_top_eV": 0.0, "conduction_band_bottom_eV": 1.1}, "HSE06": {"valence_band_top_eV": -0.16, "conduction_band_bottom_eV": 1.3}}, "host_static_permittivity_in_r²SCAN_principal_values": [17.0, 17.6, 21.9], "r²SCAN+rVV10": {"moments_and_shares": "within VASP's atomic spheres", "nearest_atoms_of_the_replaced_atom_Å": {"S": [2.44], "Se": [2.57, 2.59]}, "by_charge": {"+1": {"nearest_atoms_Å": {"S": [2.41], "Se": [2.55, 2.6, 2.64], "Ge": [2.98]}, "guest_off_its_site_Å": 0.68, "largest_move_of_a_host_atom_Å": 0.66, "the_cell's_moment_μB": 2, "moment_on_the_guest_μB": 2.24, "highest_filled_orbital": {"eV": -0.18, "percent_on_the_guest": 1}, "lowest_empty_orbital": {"eV": 0.0, "percent_on_the_guest": 45}}, "0": {"nearest_atoms_Å": {"S": [2.46], "Se": [2.58, 2.64, 2.68], "Ge": [2.91, 2.96]}, "guest_off_its_site_Å": 0.74, "largest_move_of_a_host_atom_Å": 0.65, "the_cell's_moment_μB": 3, "moment_on_the_guest_μB": 2.49, "highest_filled_orbital": {"eV": -0.01, "percent_on_the_guest": 47}, "lowest_empty_orbital": {"eV": 1.25, "percent_on_the_guest": 9}}}}, "HSE06": {"moments_and_shares": "Hirshfeld's and Voronoi's, in our DFT code", "nearest_atoms_of_the_replaced_atom_Å": {"S": [2.43], "Se": [2.57, 2.57]}, "by_charge": {"0": {"nearest_atoms_Å": {"S": [2.48], "Se": [2.59, 2.66, 2.71], "Ge": [2.96, 3.01]}, "guest_off_its_site_Å": 0.71, "largest_move_of_a_host_atom_Å": 0.58, "the_cell's_moment_μB": 3, "moment_on_the_guest_μB": 2.72, "highest_filled_orbital": {"eV": -0.12, "percent_on_the_guest": 3}, "lowest_empty_orbital": {"eV": 1.63, "percent_on_the_guest": 3}}}}, "DD-RSH-CAM": {"moments_and_shares": "Hirshfeld's and Voronoi's, in our DFT code", "nearest_atoms_of_the_replaced_atom_Å": {"S": [2.43], "Se": [2.58, 2.58]}, "by_charge": {"0": {"nearest_atoms_Å": {"S": [2.5], "Se": [2.61, 2.7, 2.74], "Ge": [2.99, 3.05]}, "guest_off_its_site_Å": 0.67, "largest_move_of_a_host_atom_Å": 0.51, "the_cell's_moment_μB": 3, "moment_on_the_guest_μB": 2.78, "highest_filled_orbital": {"eV": -0.11, "percent_on_the_guest": 1}, "lowest_empty_orbital": {"eV": 1.58, "percent_on_the_guest": 2}}}}}, "structure": {"host": {"relaxed_in": "r²SCAN+rVV10", "relaxed_by": "our DFT code", "cell": {"a": 5.879, "b": 5.879, "c": 11.485, "alpha": 101.76, "beta": 102.22, "gamma": 100.71}, "sites": [["Ge", "2i", 0.1277, 0.246, 0.1248], ["Ge", "2i", 0.2418, 0.616, 0.6208], ["Ge", "2i", 0.2437, 0.8702, 0.3798], ["Ge", "2i", 0.3627, 0.2547, 0.8678], ["Se", "2i", 0.2075, 0.697, 0.1512], ["Se", "2i", 0.2975, 0.8064, 0.8498], ["Se", "2i", 0.3033, 0.2989, 0.3545], ["S", "2i", 0.1889, 0.2112, 0.6502]], "starting_structure": "an ordered model of a disordered alloy, made by putting other elements into a structure from the Materials Project or the Crystallography Open Database and relaxing it with the learned potential PET-OMat"}, "defect_in_r²SCAN+rVV10": {"supercell_vectors_Å": [[-11.759, 0.017, -0.021], [3.539, -2.952, -10.849], [-3.71, -11.548, 0.007]], "the_16_nearest_atoms_from_the_guest_by_charge_Å": {"+1": [["S", -0.14, -2.29, 0.75], ["Se", 2.35, 0.66, 0.74], ["Se", -0.63, 0.65, 2.44], ["Se", 1.17, -0.88, -2.19], ["Ge", -2.23, -0.27, -1.96], ["Ge", -0.04, 2.36, -1.93], ["Ge", -2.55, -2.62, 0.53], ["Se", -3.68, 0.72, 0.85], ["Ge", 2.26, 3.2, 0.55], ["S", -2.38, 2.09, -2.38], ["S", -1.35, 3.66, 0.88], ["Ge", 0.24, -2.48, 3.13], ["Ge", 3.71, -0.35, -1.9], ["Ge", 1.22, -3.47, -1.99], ["Ge", 2.63, 0.35, 3.26], ["Ge", 3.32, -2.56, 0.61]], "0": [["S", -0.13, -2.31, 0.84], ["Se", 2.36, 0.62, 0.84], ["Se", 1.22, -0.93, -2.15], ["Se", -0.63, 0.63, 2.53], ["Ge", -2.21, -0.3, -1.86], ["Ge", -0.06, 2.32, -1.84], ["Ge", -2.5, -2.65, 0.59], ["Se", -3.68, 0.69, 0.93], ["S", -2.39, 2.05, -2.32], ["Ge", 2.27, 3.15, 0.62], ["S", -1.33, 3.65, 0.97], ["Ge", 0.23, -2.5, 3.24], ["Ge", 1.23, -3.5, -1.86], ["Ge", 3.74, -0.4, -1.81], ["Ge", 3.33, -2.58, 0.7], ["Ge", 2.62, 0.33, 3.36]]}}}, "notes": {"on all the methods": ["Charges from +3 to −1 were calculated, in a supercell of 64 atoms whose images lie 11.8 Å apart. There, at one mean-value k-point, away from Γ, VASP relaxed 136 defect structures with PBEsol, and then, with r²SCAN+rVV10, the best at each charge that the defect held. A relaxation stops, often at its first step in the second functional, once it is predicted to gain under 4 meV more in the first or 8 meV in the second (16 after its first step), and that gain is counted. One that runs out of steps may have up to 50 meV left. The size correction (after Kumagai and Oba) uses a static permittivity of 17 to 22 by axis. Of the structures in PBEsol, 36 began from random distortions on the reported site, at charges of +1, 0 and −1, and nine of these came to no usable end. Where PBEsol left other forms near the best there, the lowest few were relaxed in r²SCAN+rVV10 too. Last, three in PBEsol began from the best structure of a nearby charge. That stage found no clearly lower state that is counted. Each of three sites of Ge had its own search through the charges. The numbers here are for the site Ge2, on which the defect costs least in r²SCAN+rVV10, to within 0.05 eV, at a charge of 0. Of the four sites that Ge has, only three were calculated.", "With r²SCAN+rVV10, VASP also ran the states that are stable or nearly so in a larger supercell, of 144 atoms whose images lie 15.6 Å apart, but at a charge of +1, a carrier that was held in the first cell didn't stay localised there by our test, which can be too strict. So they all keep the first cell's energies, of which that state's is less sure than usual.", "The levels on the other sites are only for information, and are from r²SCAN+rVV10's energies, counted from HSE06's valence-band top. On Ge1 it costs 0.23 eV more in mid-gap, and has (+1/0) at 0.06 eV. On Ge3 it costs 0.11 eV more in mid-gap, and has (0/−1) at 1.33 eV.", "Only the nearest neighbours are listed, so longer bonds may be left out.", "An element's sites are numbered in the order in which the structure lists them.", "Every value leaves out spin–orbit coupling, which in r²SCAN+rVV10 hardly changes the host's gap.", "The host was relaxed with its symmetry kept. On a coarser k-mesh that both codes took, VASP's gap with the supercell's PAW files differs from our DFT code's in HSE06 by −0.006 eV (−0.4%), and in DD-RSH-CAM by +0.026 eV (+1.8%).", "DD-RSH-CAM's share of exact exchange comes from the electronic permittivity in r²SCAN, and wasn't made self-consistent. Fitted to the screening in the random-phase approximation on r²SCAN's bands, its inverse range is 1.24 Å⁻¹.", "The search can still miss a lower structure. In 91 settled defects of a random sample, twelve further random starting structures at each charge that they held lowered the least energy at some Fermi level by over 0.1 eV in 11, in r²SCAN's first supercell. The median of those falls was 0.4 eV (17% of the gap), and the largest 1.9 eV. Counting unstable charges too, 27 of 424 states fell by over 0.1 eV. This record's values include no such further random structures.", "These energies are the first supercell's alone, at one k-point. ", "To scale any error here, 0.1 eV is 6.9% of this crystal's gap in HSE06. The tests and other runs of ours that the methods' notes cite mostly used earlier builds of the programs."], "on r²SCAN+rVV10": ["Aligned by the mean electrostatic potential, HSE06's valence-band top lies 0.16 eV below r²SCAN+rVV10's, and its conduction-band bottom 0.19 eV above r²SCAN+rVV10's, whose gap is 1.10 eV with the supercell's settings. Unless it is said below, a deep level stays put while those edges move, so its depth changes by that edge's shift.", "No negative state was found to be stable in the gap (though the crossing (0/−1) lies only 0.09 eV inside the conduction band).", "At a charge of +1, with two unpaired electrons and 81% of the atoms' spin on one V, it has 1 S at 2.41 Å and 3 Se at 2.55 to 2.64 Å, where Ge had 1 S at 2.44 Å and 2 Se at 2.57 Å, and lies 0.7 Å off the site. At a charge of 0, with three unpaired electrons and 90% of the atoms' spin on one V, it has 1 S at 2.46 Å, 3 Se at 2.58 to 2.68 Å and 2 Ge at 2.91 to 2.96 Å, where Ge had 1 S at 2.44 Å and 2 Se at 2.57 Å, and lies 0.7 Å off the site.", "These energies put the crystal 31 meV per atom above its competing phases of other formulas, so it is taken as level with them, which narrows the chemical potentials' range or fixes them.", "Where V has a partly filled d or f shell, its levels are less sure, since r²SCAN misplaces such a shell.", "With the Fermi level at the valence-band top, the formation energy is 2.47 eV at a charge of +3. By these runs that charge is never stable, and in a larger cell the defect may not keep it.", "At a charge of −1, where it isn't stable, the last carriers may be the band's own, which only so small a cell holds near the defect. The level (+1/0) lies inside r²SCAN's own valence band, and would leave the gap if it moved with that edge to HSE06's. The level (+1/0) lies so near the valence-band top that the charge +1 may not be stable.", "The chemical potentials rest on energies at 0 K in r²SCAN+rVV10, by our DFT code, of the elements, the host and any competing phases, each relaxed within its symmetry and searched for lower magnetic states in small cells. Those phases were picked from lists of known and predicted crystals by earlier calculations and learned potentials' estimates, so one may have been missed. Unmeasured cells that seem to be only the host with a little of the guest weren't counted."], "on HSE06": ["Our DFT code then relaxed the perfect cell and four of the defect's structures in HSE06, on the same lattice but without dispersion forces. The perfect cell's atoms moved by up to 0.02 Å, which gained 0.02 eV, and the defect's structures were given the same moves beforehand. The valence-band top and the gap of 1.47 eV are HSE06's by our DFT code for the crystal's own cell, whose atoms were relaxed likewise, but on a k-mesh and with its symmetry kept. That widened the gap by 0.01 eV.", "At each structure's end our DFT code searched for a lower electronic state, with the net spin free. The atoms were held in that search, so it can miss a state that is lower only once they have moved. At a charge of +3 it found a state 0.28 eV lower, with a net moment of 0.0 μB, which isn't counted, since a carrier is in a band or a wide orbital there, which gains too much by exchange with itself in so small a cell.", "The defect is neutral at every Fermi level, with no level found in the gap. No positive state was found to be stable in the gap (though the crossing (+1/0) lies only 0.07 eV inside the valence band). No negative state was found to be stable in the gap (though the crossing (0/−1) lies only 0.07 eV inside the conduction band).", "Counting from the valence-band top, the study from r²SCAN+rVV10's energies, in HSE06's gap of 1.46 eV on r²SCAN's structure, has (+1/0) at 0.07 eV.", "At a charge of 0, with three unpaired electrons and 89% of the atoms' spin on one V, it has 1 S at 2.48 Å, 3 Se at 2.59 to 2.71 Å and 2 Ge at 2.96 to 3.01 Å, where Ge had 1 S at 2.44 Å and 2 Se at 2.56 Å, and lies 0.7 Å off the site.", "The defect's own relaxation in HSE06 gained 0.06 eV at +3, 0.05 eV at +1, 0.03 eV at 0 and 0.03 eV at −1.", "Where V has a partly filled d or f shell, its levels are less sure, since its starting structures and spins come from semilocal functionals, and a hybrid too can misplace such a shell."], "on DD-RSH-CAM": ["Our DFT code then relaxed the perfect cell and four of the defect's structures in DD-RSH-CAM, on the same lattice but without dispersion forces. The perfect cell's atoms moved by up to 0.02 Å, which gained 0.01 eV, and the defect's structures were given the same moves beforehand. The valence-band top and the gap of 1.41 eV are DD-RSH-CAM's by our DFT code for the crystal's own cell, whose atoms were relaxed likewise, but on a k-mesh and with its symmetry kept. That hardly changed the gap. DD-RSH-CAM's share of exact exchange falls from 100% at short range to 8% at long range, which is the inverse of the crystal's electronic permittivity, and is half way between at 0.4 Å.", "At each structure's end our DFT code searched for a lower electronic state, with the net spin free. The atoms were held in that search, so it can miss a state that is lower only once they have moved. For the states that count it found none more than 0.03 eV lower.", "The defect is neutral at every Fermi level, with no level found in the gap. No positive state was found to be stable in the gap. No negative state was found to be stable in the gap (though the crossing (0/−1) lies only 0.12 eV inside the conduction band).", "Counting from the valence-band top, the study from r²SCAN+rVV10's energies, in HSE06's gap of 1.5 eV, has (+1/0) at 0.07 eV. That puts (+1/0) 1.38 eV below HSE06's conduction-band bottom.", "At a charge of 0, with three unpaired electrons and 92% of the atoms' spin on one V, it has 1 S at 2.50 Å, 3 Se at 2.61 to 2.74 Å and 1 Ge at 2.99 Å, where Ge had 1 S at 2.44 Å and 2 Se at 2.57 Å, and lies 0.7 Å off the site.", "In DD-RSH-CAM some of the charge is in a band at a charge of +3 and +1, so those are left out.", "The defect's own relaxation in DD-RSH-CAM gained 0.08 eV at 0 and 0.10 eV at −1.", "Where V has a partly filled d or f shell, its levels are less sure, since its starting structures and spins come from semilocal functionals, and a hybrid too can misplace such a shell."]}, "run_times": ["HSE06 single point, with a search for lower states, in our DFT code (64 atoms): 499 s on 8 vCPUs (Intel Xeon).", "HSE06 relaxation, with a search for lower states, in our DFT code, 5 runs (64 atoms): 272 to 3,828 s each on 8 vCPUs (AMD EPYC, Intel Xeon).", "HSE06 band edges of the host in our DFT code, 2 runs (16 atoms): 40 to 44 s each on 16 vCPUs (Intel Xeon).", "HSE06 relaxation of the host's own cell in our DFT code (16 atoms): 236 s on 8 vCPUs (Intel Xeon).", "DD-RSH-CAM single point, with a search for lower states, in our DFT code (64 atoms): 1,225 s on 8 vCPUs (Intel Xeon).", "DD-RSH-CAM relaxation, with a search for lower states, in our DFT code, 5 runs (64 atoms): 381 to 7,727 s each on 8 vCPUs (AMD EPYC, Intel Xeon).", "DD-RSH-CAM band edges of the host in our DFT code, 2 runs (16 atoms): 51 to 60 s each on 16 vCPUs (Intel Xeon).", "DD-RSH-CAM relaxation of the host's own cell in our DFT code (16 atoms): 495 s on 8 vCPUs (Intel Xeon).", "HSE06 single point of a reference in our DFT code, 2 runs (1 to 2 atoms): 14 to 18 s each on 8 vCPUs (AMD EPYC).", "r²SCAN+rVV10 single point, with a search for lower states, in our DFT code, 3 runs (64 atoms): 153 to 227 s each on 8 vCPUs (Intel Xeon).", "r²SCAN+rVV10 single point of a reference in our DFT code, 2 runs (1 to 2 atoms): 3 s each on 8 vCPUs (AMD EPYC)."]}